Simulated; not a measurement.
{"formula": "ScTa2Mn9", "space_group": "R-3m", "property": "magnetocrystalline anisotropy and orbital moments", "method": {"name": "r²SCAN with spin–orbit coupling, in the projected form, by second variation, summed by tetrahedra, without the spins' canting", "program": "dft", "known_error": "On 20 ferromagnetic metals in our tests, given their measured structures and orders, it had the measured easy direction for 16 and the anisotropy constant within a factor of two for 10, but another order can reverse its sign. r²SCAN has no unique form for spins that can tilt. On 60 random magnets with small cells, in the DFT code but with smearing, older PAW data and coarser k-meshes, the spin–orbit part in its multicollinear form, which we trust less, differed from the projected form's by a median of 21%, and had the other sign for 6."}, "notes": ["With so heavy an element, second variation can be a third off a self-consistent result.", "The anisotropy is for 0 K, and includes the dipolar energy. We haven't tested the orbital moments against measurements.", "The remaining notes are on the crystal's structure and ground state.", "r²SCAN can give a metal moments that are too large, or that the real one lacks, and can choose the wrong order.", "r²SCAN's large moments on Mn made several metals' volumes over 5% too large in our tests."], "caution": "The crystal's structure or ground state is in some doubt; see the notes after the results.", "structure": {"cell": {"a": 5.029, "c": 24.279}, "sites": [["Sc", "3a", 0, 0, 0], ["Ta", "6c", 0, 0, 0.142], ["Mn", "3b", 0, 0, 0.5], ["Mn", "6c", 0, 0, 0.3371], ["Mn", "18h", 0.1617, 0.8383, 0.2465]], "relaxed_in": "r²SCAN", "starting_structure": "a calculated one from the Alexandria database"}, "values": {"anisotropy_constant_MJ_per_m3": 1.43, "anisotropy_energy_meV_per_magnetic_atom": 0.18, "easy_axis": "[0.50 1 −0.59]", "hard_axis": "a", "direction_is_clear_of_the_k_point_error": true, "orbital_moments_μB": {"spins along [0.50 1 −0.59]": {"Ta": -0.013, "Mn1": 0.007, "Mn2": 0.01, "Mn3": 0.002}, "spins along [0.50 1 0.05]": {"Ta": -0.009, "Mn1": -0.001, "Mn2": 0.009, "Mn3": 0.003}}}, "ground_state": {"method": "r²SCAN", "program": "dft", "energy_above_hull_meV_per_atom": 75, "magnetic_order": "antiferromagnetic"}, "notes_on_the_results": {"notes": ["In the calculated order, spins are opposed in 2/3 of the Mn3–Mn3 pairs at 2.44 Å and in all of the Mn1–Mn3 pairs at 2.45 Å. An element's sites are numbered as they come in the structure. The real crystal's pattern can be another.", "Spin–orbit coupling is added to the collinear state by second variation. In r²SCAN the spin moments within atomic spheres are Ta ±0.25; Mn1 ±2.56; Mn2 ±3.37; Mn3 ±2.99 and ±2.87 μB.", "The easiest direction is [0.50 1 −0.59]. Spins along [0.50 1 0.05] cost 0.176 meV per magnetic atom more, and along a, the hardest, 0.192. The barrier between the first two is K = 1.43 MJ/m³, to within about 0.23 from the k-points and how they are summed. The order has less symmetry than the crystal, and this is for the domain whose spins are reversed by the shortest step along [110] and kept by that along a.", "In meV per magnetic atom, the energy along [0.50 1 0.05] less that along [0.50 1 −0.59] is made of +0.144 from spin–orbit coupling in second variation with smearing, +0.058 from removing the smearing and −0.026 from the dipolar fields between the atoms (without a sample's shape). Half the change in each element's spin–orbit energy is Sc −0.004, Ta +0.119, Mn +0.026. That splits what two elements cause together equally between them, and would add up to the first part if second order were exact.", "Orbital moments are means over a site's atoms, projected on orthogonalised (Löwdin) atomic orbitals, in second variation, and positive where parallel to the atom's spin.", "The dipolar part is summed over the spin density of the run without spin–orbit coupling. It leaves out each atom's field on itself, taking an atom to be all the points that lie nearest to it. With touching spheres as the atoms, it would be −0.025 meV per magnetic atom, in place of −0.026.", "In its projected form, r²SCAN sees the spin density only along the direction that is being tested, so a tilt of the spins away from that direction has no exchange field. Symmetry lets the spins cant when they lie along some of these directions. The projected form leaves out the energy of that canting, which can exceed the whole anisotropy, and reverse its sign.", "The finest k-mesh has 3,456 points. The directions' energies are summed on it by tetrahedra, which have no smearing but converge more slowly with the k-mesh. The density, the spin and orbital moments and the elements' shares have a Gaussian smearing of 0.1 eV. The PAW data and the cutoff, of 528 eV, are the defaults of the DFT code.", "The remaining notes are on the crystal's structure and ground state.", "In its magnetic order, a distortion strains the crystal by up to 1.2% and shifts atoms by up to 0.09 Å, which is averaged out in the structure that is given."]}, "run_times": {"this_property": ["r²SCAN single point (24 atoms, 128 k-points, spin-polarised): 45 s on 16 vCPUs (Intel Xeon).", "NumPy and SciPy, dipolar sum over the spin density: 9 s on 16 vCPUs (Intel Xeon).", "r²SCAN single point with force-theorem magnetic anisotropy, continued from the converged state, 3 runs (24 atoms, 128 k-points, spin-polarised): from 2.9 min to 28 min (3,456-point k-mesh for the non-self-consistent bands) on 16 vCPUs (Intel Xeon), summing to 41 min.", "Together these used 11 vCPU-hours."]}}